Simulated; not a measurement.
{"formula": "Sr2Ag2BiSb", "space_group": "P-6m2", "property": "relaxed structure and formation energy", "method": {"name": "r²SCAN+rVV10", "program": "our DFT code", "known_error": "On compounds with a large volume per atom in our tests, it missed measured formation enthalpies by 0.06 eV per atom and volumes by 1.7% on average. Its competing phases and elements may have used one too. Put on one zero, their energies agreed within 0.13 meV per atom in nine of ten, but about one magnetic run in fifty ended in another state."}, "notes": ["The hull is built from a list of measured and predicted phases of these elements, in the same method. Most of those were relaxed by a learned potential and then loosely by DFT, which in a few left the potential's cell as it was.", "In our tests the cohesive energies of 22 transition metals missed by 0.4 eV per atom on average, and a compound carries its elements' errors in proportion.", "Without spin–orbit coupling, which lowers free atoms of Tl, Pb, Bi and Po, the cohesive energy is too high.", "A label such as Ag1 counts that element's sites, in the structure's order.", "Our list of phases has no other structure of this formula, so none was compared."], "caution": "Some of these results are doubtful; see the notes after them.", "structure": {"cell": {"a": 4.821, "c": 8.579}, "sites": [["Sr", "2g", 0, 0, 0.2471], ["Ag", "1c", "1/3", "2/3", 0], ["Ag", "1f", "2/3", "1/3", 0.5], ["Bi", "1d", "1/3", "2/3", 0.5], ["Sb", "1e", "2/3", "1/3", 0]], "relaxed_in": "r²SCAN+rVV10", "before_relaxation": {"source": "a calculated one from the Open Quantum Materials Database", "space_group": "P3m1", "cell": {"a": 4.858, "c": 8.551}, "sites": [["Sr", "1a", 0, 0, 0], ["Sr", "1a", 0, 0, 0.4933], ["Ag", "1b", "1/3", "2/3", 0.2348], ["Ag", "1c", "2/3", "1/3", 0.7333], ["Bi", "1b", "1/3", "2/3", 0.7566], ["Sb", "1c", "2/3", "1/3", 0.2551]]}}, "values": {"formation_energy_eV_per_atom": -0.788, "energy_above_hull_meV_per_atom": 4, "cohesive_energy_eV_per_atom": 3.38, "band_gap_eV": 0.0, "states_at_fermi_level_per_eV_per_atom": 0.006, "unenhanced_sommerfeld_coefficient_mJ_per_K2_per_mol_of_atoms": 0.014, "density_g_per_cm3": 6.94, "volume_Å3_per_atom": 28.78, "magnetic_order": "none", "formation_energy_with_spin_orbit_eV_per_atom": -0.777, "band_gap_with_spin_orbit_eV": 0.0, "states_at_fermi_level_with_spin_orbit_per_eV_per_atom": 0.012, "dimensions_of_bonding": 3, "is_polar": false, "nearest_neighbours_Å": {"Ag–Bi": 2.78, "Ag–Sb": 2.78, "Sr–Sb": 3.5}, "neighbours": {"Sr": "3 Sb at 3.50 Å, 6 Ag (3 at 3.50 and 3 at 3.53 Å) and 3 Bi at 3.53 Å", "Ag1": "3 Sb at 2.78 Å and 6 Sr at 3.50 Å", "Ag2": "3 Bi at 2.78 Å and 6 Sr at 3.53 Å", "Bi": "3 Ag at 2.78 Å and 6 Sr at 3.53 Å", "Sb": "3 Ag at 2.78 Å and 6 Sr at 3.50 Å"}, "lowest_mixture_of_other_formulas": [{"formula": "SrAgBi", "space_group": "P6_3/mmc", "share_of_atoms": 0.5, "formation_energy_eV_per_atom": -0.714, "structure_is_from": "the Materials Project"}, {"formula": "SrAgSb", "space_group": "P6_3/mmc", "share_of_atoms": 0.5, "formation_energy_eV_per_atom": -0.87, "structure_is_by_analogy": true}], "energy_above_that_mixture_meV_per_atom": 4}, "notes_on_the_results": {"notes": ["DFT reaches this structure both by itself and after a learned potential has taken the relaxation's first steps. No distortion of lower symmetry was looked for, except any that an order of spins or orbitals brings, so the crystal may be unstable against one.", "The values with spin–orbit coupling rest on a further run, with no atom moved. All the others leave it out. In our tests on six compounds, our DFT code and VASP differed by 0.01 eV per atom on average in the coupling's effect on the formation energy. The coupling's change in the states at the Fermi level is only rough, above all near a band's edge, since its tetrahedra aren't corrected for the bands' curvature. The states vary steeply with energy near the Fermi level, so their average can be far from the density at that level itself.", "The states at the Fermi level are averaged over about 0.1 eV. The mesh of k-points doesn't resolve so few, so they and the Sommerfeld coefficient are only rough.", "The crystal's relaxation began in space group P3m1 with 6 atoms in the primitive cell, and ended within 0.03 Å of the higher symmetry of space group P-6m2.", "The formation energy is relative to fcc Sr (ferromagnetic in r²SCAN+rVV10, unlike the real metal; the moments lower that metal by about 8 meV per Sr atom), fcc Ag, rhombohedral Bi and rhombohedral Sb.", "No lower state came from starting with parallel spins.", "Any gap is under 0.05 eV, as the valence and conduction bands touch or nearly do. They are at most 0.01 eV apart.", "With spin–orbit coupling it has no gap, as the valence and conduction bands overlap by at least 0.04 eV. Without it there is none, as they touch.", "Its bands, in r²SCAN+rVV10, touch or overlap only slightly, and that functional can close a real gap."]}, "run_times": {"relaxation_and_ground_state": ["The learned potential PET-MAD, first guess at the structure, which DFT may not use (6 atoms): 14 s on 4 vCPUs (Intel Xeon).", "Our DFT code, r²SCAN+rVV10 single point, 5 runs (6 atoms): from 13 s (75 k-points, spin-polarised) to 20 s (243 k-points, spin-polarised, light settings) on 4 vCPUs (AMD EPYC), summing to 78 s.", "Our DFT code, r²SCAN+rVV10 relaxation, 4 runs (6 atoms): from 9 s (288 k-points, 2 steps) to 20 s (600 k-points, 3 steps) on 16 vCPUs (AMD EPYC), summing to 61 s.", "Our DFT code, r²SCAN+rVV10 relaxation (6 atoms, 144 k-points, 3 steps): 15 s on 4 vCPUs (AMD EPYC).", "Our DFT code, r²SCAN+rVV10 single point with band energies, 2 runs (6 atoms, 320 k-points): 19 s (bands at 161 k-points) and 20 s (bands at 493 k-points) on 16 vCPUs (AMD EPYC).", "Our DFT code, r²SCAN+rVV10 single point with band energies (6 atoms, 320 k-points, bands at 3 k-points): 16 s on 4 vCPUs (AMD EPYC).", "Our DFT code, r²SCAN+rVV10 single point with density of states (6 atoms, 144 k-points, 1,152-point k-mesh for the density of states): 36 s on 4 vCPUs (AMD EPYC).", "Our DFT code, r²SCAN+rVV10+SOC single point with density of states (6 atoms, 144 k-points, 1,152-point k-mesh for the density of states): 28 s on 16 vCPUs (AMD EPYC).", "Our DFT code, r²SCAN+rVV10+SOC single point with band energies (6 atoms, 144 k-points, bands at 8 k-points): 14 s on 16 vCPUs (AMD EPYC).", "Together these used 48 vCPU-minutes."]}}